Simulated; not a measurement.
{"formula": "DyRu2P2", "space_group": "I4/mmm", "property": "Bader charges", "method": {"name": "r²SCAN, with Bader's analysis of the density", "program": "our DFT code", "known_error": "In our tests on ten compounds of lanthanides with 4f in the core, our DFT code's charge on the lanthanide was 0.03 to 0.08 e higher than VASP's, and no other element's differed by more."}, "notes": ["A Bader charge is not an oxidation state: in a salt it's usually smaller, and in an alloy it also counts how the atoms share the space.", "Our own script averages the atoms' charges, and gives any maximum of the density on a bond between two like atoms of a non-metal or metalloid to those atoms.", "Electrons between the atoms, as in an electride, count as an atom's unless the density has a maximum there.", "The remaining notes are on the crystal's structure and ground state.", "Dy is calculated as trivalent, with its 4f electrons held in the core, so their moment and levels are left out. Its PAW file is pslibrary's, regenerated with an added f projector that was set by agreement with VASP."], "values": {"mean_charges_e": {"Dy": 1.66, "Ru": -0.32, "P": -0.51}, "mean_basin_volumes_Å3": {"Dy": 15.2, "Ru": 15.9, "P": 15.2}}, "structure": {"cell": {"a": 4.029, "c": 9.526}, "sites": [["Dy", "2a", 0, 0, 0], ["Ru", "4d", 0, 0.5, 0.25], ["P", "4e", 0, 0, 0.3746]], "relaxed_in": "r²SCAN", "starting_structure": "a calculated one from the Materials Project"}, "ground_state": {"method": "r²SCAN", "program": "our DFT code", "energy_above_hull_meV_per_atom": 0, "magnetic_order_without_4f_moments": "none"}, "run_times": {"this_property": ["Our DFT code, r²SCAN single point with Bader charges (5 atoms, 1,152 k-points): 16 s on 4 vCPUs (AMD EPYC)."]}}